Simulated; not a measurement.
{"formula": "Pd8In2Te", "space_group": "P4/mmm", "property": "electric field gradients and quadrupole couplings", "method": {"name": "r²SCAN", "program": "dft", "known_error": "In our tests on 74 crystals, 83 quadrupole couplings of various elements lay typically 10% from the measured ones, and within 25% four times in five, though small ones can be far off."}, "notes": ["Spin–orbit coupling is left out, which can move the gradients at and beside In and Te. In our tests it moved some heavy elements' by next to nothing, and Bi's in Bi₂Se₃ by over half."], "caution": "Some of these results are doubtful; see the notes after them.", "structure": {"cell": {"a": 4.056, "c": 11.309}, "sites": [["Pd", "2e", 0, 0.5, 0.5], ["Pd", "2g", 0, 0, 0.3267], ["Pd", "4i", 0, 0.5, 0.1535], ["In", "2h", 0.5, 0.5, 0.3293], ["Te", "1a", 0, 0, 0]], "relaxed_in": "r²SCAN", "starting_structure": "a calculated one, made by putting other elements into a structure from the Materials Project or the Crystallography Open Database and relaxing it with the learned potential PET-OMat"}, "values": {"sites": null}, "ground_state": {"method": "r²SCAN", "program": "dft", "energy_above_hull_meV_per_atom": 0, "magnetic_order": "none"}, "notes_on_the_results": {"notes": ["The gradients are for atoms at rest. Vzz is the tensor's principal value of largest size, in 10²¹ V/m², and η its asymmetry. C_Q is the size of eQVzz/h, for ¹¹⁵In, which has spin 9/2 and Q = +772 mb (Stone, IAEA, INDC(NDS)-0833, 2021). A site's number counts its element's sites in the structure's order. None is given as a value, since a gradient at In didn't settle.", "The gradient at In didn't settle, since its Vzz of about −0.56 changes by 0.16 on a coarser mesh of k-points.", "Vzz at other sites: Pd1 −7.20, Pd2 −4.77, Pd3 +4.04, Te −0.56. Vzz at Te is unsure, since it changes much with the k-points.", "At another element's site that isn't called unsure, a coarser mesh of k-points may change the gradient by up to a quarter, or by 0.04 × 10²¹ V/m² where it is small."]}, "run_times": {"this_property": ["r²SCAN single point with electric field gradients (11 atoms, 968 k-points): 8 s on 16 vCPUs (AMD EPYC).", "r²SCAN single point with electric field gradients (11 atoms, 432 k-points): 19 s on 4 vCPUs (AMD EPYC).", "Together these used 3.4 vCPU-minutes."]}}